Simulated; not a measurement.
{"material": "amorphous SiO₂/largely crystalline HfO₂ with an oxide layer of 75% Pm and 25% W", "family": "dipole layers between amorphous silica and largely crystalline hafnia", "design": {"dopant": "W", "codopant": "Pm", "share": 75}, "added_cations_1e14_per_cm2": {"Pm": 5.44, "W": 1.81}, "method": "Learned potentials made this structure. NEP89 quenched the two films, and PET-MAD relaxed them, and then, with every mass set to 25 u, melted the middle of the stack at 5000 K, held it at 3200 K for 4.5 ps, cooled it to 1400 K in 9 ps and then to 100 K, and relaxed it. r²SCAN in our DFT code at 500 eV (PAW, Γ point, dipole correction) then relaxed it for up to 12 steps, towards 0.12 eV/Å. Atoms tagged 0 stayed where the potentials put them, and those tagged 2 moved as one body. The undoped stacks' and crystalline oxides' values were calculated beforehand in our DFT code, with the same PAW files. A threshold shift is the vacuum step of a blank, which is the same stack with a layer of HfO₂, less this stack's. The learned potential is poor for open 4f shells, so it melted La in place of Pm, and only the DFT relaxation tells the two apart. There Pm is trivalent, with its 4f electrons held in the core, so their levels are left out of the gap.", "check_against_measurements": "This method missed its check: for six elements, differences between mean shifts were 0.32 V off, where 0.25 was allowed and predicting no change gives 0.44. That supports a large change's direction, and not its size. The other quantities are unchecked. No measured shift was compared for Pm. No measured shift was compared for W.", "limits": "There is no silicon channel, gate metal or fixed charge, and the layer was put at the interface by hand. The potentials have no explicit long-range electrostatics. PET-MAD's energies favour large dipoles more than r²SCAN's do, so it probably exaggerates differences between layers. The slab's free faces can set its gap. The melt's height is fixed by an assumed volume for each oxide, which the added thickness mostly repeats.", "note": "This is one small glass. Its step scatters from glass to glass by 0.6 to 1.2 V, depending on the layer, so only the mean of many is a prediction. A state's shares are as our DFT code divides it among the atoms, and another division would give other shares.", "caution": "Some of these results are doubtful; see the notes after them.", "zero_of_the_shifts": "The blank only adds HfO₂ to HfO₂, which should shift nothing, yet its vacuum step lies 0.26 ± 0.05 V from that of the stack with no layer, for an unknown cause. So the zero of these shifts is unsure by about that much, and those from the blank were mostly more negative than the measured ones.", "threshold_shift_of_all_cells_V": {"mean": -0.418, "standard_error": 0.075, "cells": 128, "mean_from_the_stack_with_no_layer": -0.153}, "r2SCAN": {"vacuum_step_hafnia_less_silica_eV": -0.647, "slab_gap_eV": 3.656, "highest_filled_state_shares": {"O": 0.95, "Si": 0.0, "Hf": 0.05, "Pm": 0.0, "W": 0.0}, "lowest_empty_state_shares": {"O": 0.39, "Si": 0.01, "Hf": 0.0, "Pm": 0.02, "W": 0.58}, "threshold_shift_V": -0.127, "largest_force_left_eV_per_angstrom": 1.003, "dopants": {"Pm": {"effective_coordination_number": 6.13, "oxygen_bond_angstrom": 2.402, "share_of_its_oxygens_on_Si": 0.29, "share_of_its_oxygens_on_Hf": 0.54}, "W": {"effective_coordination_number": 4.35, "oxygen_bond_angstrom": 1.833, "share_of_its_oxygens_on_Si": 0.12, "share_of_its_oxygens_on_Hf": 0.0}}, "Si_O_Si_bridges": 45, "oxygens_on_one_Si": 6, "O_O_bonds": 0}, "structure_from_the_learned_potentials": {"cell_angstrom": [10.5, 10.5, 30.0], "elements": "O O O O O O Si O O O O Si O Si O O O O O O Si Si O O O Si O O Si Si O O Si O O O Si Si O O O Si O Si O Si O O O O O Si Si Si O O Si Si O Si O Si O Si O O O Si O O O Si O O O Hf O O O Hf Hf Hf O O O Hf Hf O O O O O O O O O O O Hf O O Hf O Hf O Hf O O Hf Hf O O Hf O O Hf Hf Hf O O O O O Hf Hf Hf O O O O O O Hf O O O Hf Hf O O Hf Hf O O O Pm O W W O O Pm O Pm Pm O O O O Pm O O O O O Pm O", "tags": "10001101011011010100010001101011110100110100101110011000110110110010001012112222121121221212222111111221211221212112211222212111121221121112221211111111111111111111111", "positions_angstrom": [[9.177, 7.788, 13.02], [0.661, 9.747, 8.297], [6.392, 0.08, 6.032], [7.056, 6.276, 7.922], [9.244, 1.4, 11.996], [6.728, 4.238, 9.842], [3.548, 4.322, 8.544], [3.148, 9.985, 12.853], [1.014, 5.761, 5.674], [2.073, 8.9, 10.472], [6.333, 7.95, 13.088], [2.032, 4.522, 5.973], [5.295, 5.756, 11.886], [6.535, 9.344, 10.049], [0.21, 8.219, 6.179], [8.755, 1.957, 9.526], [8.786, 9.761, 7.022], [3.746, 5.287, 9.812], [6.623, 9.384, 8.446], [3.448, 2.837, 9.191], [7.683, 5.137, 8.853], [5.512, 7.353, 11.813], [4.848, 4.446, 7.574], [6.923, 8.059, 6.097], [3.56, 4.6, 5.321], [10.304, 6.129, 9.658], [4.85, 3.395, 11.501], [0.083, 6.417, 8.085], [1.602, 10.161, 9.592], [8.781, 2.547, 8.046], [7.953, 10.068, 10.529], [2.671, 4.823, 12.116], [2.672, 8.738, 11.954], [3.95, 7.769, 11.861], [0.452, 0.403, 5.919], [0.802, 2.994, 12.073], [10.4, 6.648, 6.475], [6.131, 1.59, 6.599], [0.74, 4.903, 10.22], [7.715, 10.006, 13.624], [1.228, 3.154, 5.524], [1.099, 4.548, 11.782], [7.602, 1.926, 7.159], [0.953, 1.858, 6.485], [10.495, 7.354, 10.713], [5.069, 4.354, 5.968], [8.742, 5.791, 9.869], [6.384, 7.766, 10.505], [6.824, 1.876, 11.203], [2.431, 1.623, 7.094], [10.278, 2.245, 7.539], [0.388, 1.409, 12.062], [8.222, 1.133, 10.79], [3.51, 1.493, 8.287], [5.62, 2.829, 5.648], [5.017, 1.381, 7.753], [7.811, 8.4, 13.743], [6.465, 3.476, 11.256], [8.871, 6.285, 5.989], [4.076, 4.831, 11.343], [0.905, 0.708, 10.656], [7.275, 6.494, 6.33], [7.285, 4.045, 12.538], [0.04, 7.234, 12.337], [2.263, 4.556, 7.585], [8.531, 4.134, 7.914], [5.375, 10.091, 10.842], [10.399, 9.663, 6.851], [6.222, 5.468, 5.575], [3.064, 0.186, 9.096], [1.383, 8.084, 12.815], [7.186, 9.444, 6.911], [9.304, 8.773, 18.4], [4.058, 10.203, 24.667], [4.054, 1.666, 20.855], [9.308, 7.923, 20.423], [9.294, 2.557, 22.665], [7.554, 7.763, 24.621], [7.56, 10.206, 24.669], [5.805, 3.804, 24.249], [5.97, 2.384, 20.443], [7.556, 1.146, 23.144], [3.802, 2.259, 17.218], [0.227, 3.494, 19.914], [4.055, 2.51, 24.616], [0.428, 10.247, 18.373], [4.06, 6.391, 23.143], [9.307, 0.027, 22.855], [9.316, 0.92, 19.001], [4.054, 4.954, 24.675], [0.526, 9.109, 20.353], [2.3, 2.55, 22.664], [0.56, 4.95, 24.679], [9.302, 7.804, 22.664], [5.809, 0.028, 22.852], [5.953, 9.033, 18.36], [0.318, 0.177, 16.435], [7.506, 6.599, 20.981], [2.319, 7.211, 17.083], [9.349, 6.19, 19.229], [7.89, 3.552, 20.002], [5.809, 9.056, 24.241], [5.803, 2.554, 22.661], [4.066, 5.487, 19.279], [7.555, 4.955, 24.679], [9.297, 2.202, 20.538], [3.893, 5.862, 17.306], [0.55, 2.508, 24.62], [9.304, 3.805, 24.254], [5.812, 8.115, 20.458], [5.808, 5.275, 22.859], [1.932, 1.051, 18.932], [7.557, 6.394, 23.149], [4.089, 6.645, 21.026], [6.107, 1.185, 18.872], [2.31, 9.053, 24.242], [0.561, 6.388, 23.146], [7.586, 10.274, 18.512], [7.819, 7.89, 15.266], [2.316, 7.8, 22.657], [7.549, 2.512, 24.622], [4.064, 7.761, 24.615], [9.308, 5.278, 22.867], [2.295, 8.168, 20.602], [4.056, 1.142, 23.142], [0.762, 5.326, 19.41], [0.601, 6.61, 21.04], [7.616, 9.093, 20.415], [0.551, 1.292, 21.14], [0.565, 7.759, 24.613], [7.54, 1.269, 21.104], [2.308, 5.272, 22.856], [9.308, 9.057, 24.247], [5.525, 4.158, 19.606], [6.378, 5.544, 14.644], [0.558, 10.2, 24.672], [7.376, 5.354, 19.302], [2.133, 2.335, 20.432], [2.345, 6.755, 19.181], [2.305, 0.024, 22.853], [0.556, 1.14, 23.146], [2.306, 3.804, 24.249], [3.676, 8.296, 16.049], [5.809, 7.803, 22.657], [7.822, 0.172, 16.646], [8.947, 1.014, 15.008], [2.069, 8.992, 18.129], [7.076, 3.934, 14.444], [4.777, 2.171, 15.752], [6.551, 2.094, 14.157], [8.718, 3.801, 15.029], [4.062, 10.49, 18.235], [4.027, 9.183, 20.356], [5.399, 0.38, 12.944], [1.896, 9.732, 14.936], [0.26, 5.639, 12.682], [6.081, 3.469, 16.093], [7.51, 5.746, 17.372], [5.766, 6.674, 19.06], [5.758, 7.179, 16.48], [0.623, 0.703, 13.484], [3.79, 2.494, 14.35], [0.842, 5.67, 17.452], [4.934, 0.366, 15.68], [2.599, 4.197, 19.78], [9.433, 6.862, 16.694], [0.917, 7.805, 15.767]]}, "structure_after_r2SCAN": {"cell_angstrom": [10.5, 10.5, 30.0], "elements": "O O O O O O Si O O O O Si O Si O O O O O O Si Si O O O Si O O Si Si O O Si O O O Si Si O O O Si O Si O Si O O O O O Si Si Si O O Si Si O Si O Si O Si O O O Si O O O Si O O O Hf O O O Hf Hf Hf O O O Hf Hf O O O O O O O O O O O Hf O O Hf O Hf O Hf O O Hf Hf O O Hf O O Hf Hf Hf O O O O O Hf Hf Hf O O O O O O Hf O O O Hf Hf O O Hf Hf O O O Pm O W W O O Pm O Pm Pm O O O O Pm O O O O O Pm O", "tags": "10001101011011010100010001101011110100110100101110011000110110110010001012112222121121221212222111111221211221212112211222212111121221121112221211111111111111111111111", "positions_angstrom": [[9.165, 7.855, 12.969], [0.661, 9.747, 8.297], [6.392, 0.08, 6.032], [7.056, 6.276, 7.922], [9.245, 1.441, 11.974], [6.723, 4.212, 9.813], [3.548, 4.322, 8.544], [3.2, 9.986, 12.746], [1.014, 5.761, 5.674], [2.061, 8.887, 10.408], [6.295, 8.092, 13.049], [2.032, 4.522, 5.973], [5.304, 5.782, 11.919], [6.563, 9.319, 10.046], [0.21, 8.219, 6.179], [8.74, 1.95, 9.52], [8.786, 9.761, 7.022], [3.76, 5.317, 9.789], [6.623, 9.384, 8.446], [3.448, 2.837, 9.191], [7.683, 5.137, 8.853], [5.521, 7.378, 11.78], [4.848, 4.446, 7.574], [6.923, 8.059, 6.097], [3.56, 4.6, 5.321], [10.296, 6.149, 9.656], [4.814, 3.427, 11.446], [0.083, 6.417, 8.085], [1.599, 10.172, 9.57], [8.781, 2.547, 8.046], [7.979, 10.052, 10.519], [2.672, 4.896, 12.099], [2.689, 8.74, 11.873], [3.948, 7.75, 11.764], [0.452, 0.403, 5.919], [0.794, 3.048, 12.025], [10.4, 6.648, 6.475], [6.131, 1.59, 6.599], [0.758, 4.951, 10.209], [7.747, 10.107, 13.518], [1.228, 3.154, 5.524], [1.104, 4.606, 11.775], [7.602, 1.926, 7.159], [0.953, 1.858, 6.485], [10.466, 7.398, 10.68], [5.069, 4.354, 5.968], [8.74, 5.786, 9.871], [6.443, 7.732, 10.491], [6.775, 1.817, 11.167], [2.431, 1.623, 7.094], [10.278, 2.245, 7.539], [0.398, 1.465, 11.987], [8.207, 1.124, 10.784], [3.51, 1.493, 8.287], [5.62, 2.829, 5.648], [5.017, 1.381, 7.753], [7.819, 8.502, 13.682], [6.425, 3.421, 11.206], [8.871, 6.285, 5.989], [4.079, 4.881, 11.33], [0.9, 0.746, 10.595], [7.275, 6.494, 6.33], [7.246, 3.95, 12.494], [0.036, 7.29, 12.303], [2.263, 4.556, 7.585], [8.531, 4.134, 7.914], [5.391, 10.026, 10.841], [10.399, 9.663, 6.851], [6.222, 5.468, 5.575], [3.064, 0.186, 9.096], [1.39, 8.14, 12.753], [7.186, 9.444, 6.911], [9.294, 8.762, 18.038], [4.043, 10.226, 24.276], [4.037, 1.669, 20.53], [9.274, 7.916, 20.058], [9.279, 2.58, 22.275], [7.539, 7.786, 24.231], [7.545, 10.229, 24.279], [5.79, 3.827, 23.859], [5.935, 2.356, 20.061], [7.542, 1.169, 22.754], [3.707, 2.321, 17.131], [0.214, 3.458, 19.469], [4.04, 2.533, 24.226], [0.435, 10.257, 18.124], [4.045, 6.414, 22.753], [9.292, 0.05, 22.465], [9.292, 0.884, 18.66], [4.04, 4.977, 24.284], [0.48, 9.112, 20.029], [2.285, 2.573, 22.274], [0.545, 4.973, 24.288], [9.287, 7.827, 22.273], [5.794, 0.05, 22.462], [5.972, 9.003, 17.868], [0.334, 0.224, 16.168], [7.495, 6.589, 20.608], [2.3, 7.219, 16.767], [9.333, 6.191, 18.862], [7.872, 3.526, 19.595], [5.795, 9.078, 23.851], [5.788, 2.577, 22.271], [4.053, 5.465, 18.912], [7.54, 4.978, 24.288], [9.283, 2.213, 20.156], [3.883, 5.88, 16.944], [0.535, 2.531, 24.229], [9.289, 3.828, 23.863], [5.782, 8.107, 20.084], [5.794, 5.298, 22.469], [1.981, 0.979, 18.597], [7.542, 6.417, 22.759], [4.082, 6.66, 20.639], [6.006, 1.093, 18.544], [2.296, 9.075, 23.851], [0.546, 6.411, 22.756], [7.539, 10.296, 18.126], [7.802, 8.044, 15.212], [2.301, 7.822, 22.267], [7.535, 2.535, 24.231], [4.049, 7.784, 24.224], [9.293, 5.301, 22.476], [2.28, 8.175, 20.189], [4.042, 1.164, 22.751], [0.744, 5.303, 19.041], [0.587, 6.608, 20.656], [7.577, 9.079, 20.023], [0.542, 1.299, 20.747], [0.55, 7.782, 24.223], [7.523, 1.268, 20.714], [2.294, 5.295, 22.466], [9.293, 9.08, 23.856], [5.514, 4.154, 19.269], [6.653, 5.675, 14.472], [0.543, 10.222, 24.282], [7.362, 5.332, 18.948], [2.142, 2.323, 20.045], [2.332, 6.714, 18.823], [2.29, 0.047, 22.462], [0.541, 1.163, 22.756], [2.291, 3.827, 23.859], [3.693, 8.413, 15.874], [5.795, 7.826, 22.267], [7.756, 0.386, 16.318], [9.138, 1.08, 14.825], [2.05, 8.96, 17.896], [6.93, 3.943, 14.377], [4.368, 2.392, 15.472], [5.957, 2.238, 13.994], [8.52, 3.451, 14.983], [4.056, 10.43, 17.792], [4.037, 9.18, 19.902], [5.448, 0.222, 12.965], [1.95, 9.771, 14.749], [0.252, 5.699, 12.664], [5.707, 3.725, 15.822], [7.526, 5.752, 17.038], [5.753, 6.666, 18.681], [5.756, 7.169, 16.286], [0.677, 0.724, 13.374], [3.147, 2.954, 14.378], [0.802, 5.695, 17.096], [4.362, 0.525, 15.231], [2.582, 4.192, 19.417], [9.428, 6.931, 16.505], [0.877, 7.893, 15.518]]}, "notes_on_the_results": {"known_limit": "Where our DFT code holds a lanthanide's 4f shell in the core, it uses pslibrary's PAW files with an added f projector. That projector was set by agreement with VASP, so a repeat in VASP isn't wholly independent. "}, "run_times": ["melt and quench of 2 cells with the learned potential PET-MAD, 64 runs (167 atoms): 3,200 to 5,192 s each on 4 vCPUs (AMD EPYC, Intel Xeon).", "r²SCAN relaxation in our DFT code, 128 runs (167 atoms): 168 to 844 s each on 16 vCPUs (AMD EPYC, Intel Xeon).", "HSE06 single point in our DFT code, 4 runs (167 atoms): 476 to 1,114 s each on 16 vCPUs (AMD EPYC, Intel Xeon)."]}